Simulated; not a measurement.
{"series": "Ions by the loss of allyl from Al(allyl)ₙ, in the gas", "what_changes": "the number of allyl ligands, n", "about": "These values are gathered from the members' own records, and the series may have further members that aren't given here. A pair of members is compared in the methods that have both. The methods disagree on it if two put it in opposite orders, each by more than any stated margin, and it's otherwise too close to tell if one is within that margin. Signs are counted likewise. A percentage is null where the mean size is within the margin. Agreement between methods doesn't show that they're right.", "quantities": [{"quantity": "the threshold at 0 K of dissociative attachment, with the electron on what is lost, in eV", "methods_and_checks": ["A threshold is the least energy that an electron has to bring for the parts at rest, with no barrier or resonance calculated, and a negative one means that the step gives out energy. Single points in PySCF, in a triple-zeta basis with diffuse functions (quadruple zeta for CCSD(T)), on ωB97X-D3(BJ) structures, with a shared spin–orbit shift and, unless the value is vertical, zero-point energy. A member may never have been made. Each ion has the lowest form that any start reached. Other isomers weren't searched for, and may lie lower. Thresholds of attachment aren't checked against measurements."], "members": [{"member": "e⁻ + Al(allyl) → Al + allyl⁻", "ωB97M-V": 2.26, "PBE0-D3(BJ)": 2.22, "r²SCAN-D4": 2.22, "B2GP-PLYP-D3(BJ)": 2.16, "CCSD(T)": 2.18}, {"member": "e⁻ + Al(allyl)2 → Al(allyl) + allyl⁻", "ωB97M-V": 0.56, "PBE0-D3(BJ)": 0.85, "r²SCAN-D4": 0.92, "B2GP-PLYP-D3(BJ)": 0.7, "CCSD(T)": 0.69}, {"member": "e⁻ + Al(allyl)3 → Al(allyl)2 + allyl⁻", "ωB97M-V": 2.35, "PBE0-D3(BJ)": 2.12, "r²SCAN-D4": 1.98, "B2GP-PLYP-D3(BJ)": 2.28, "CCSD(T)": 2.31}], "agreement": {"margin": 0.05, "all methods": {"on_each_member's_sign": {"agree": 3, "disagree": 0}, "on_each_pair's_order": {"agree": 2, "disagree": 1}}, "PBE0-D3(BJ) against ωB97M-V": {"on_each_member's_sign": {"agree": 3, "disagree": 0}, "on_each_pair's_order": {"agree": 2, "disagree": 1}, "mean_difference": 0.00667, "mean_absolute_difference_as_percent_of_the_mean_size": 10.8, "mean_absolute_difference_in_changes_between_members_as_percent_of_their_mean_size": 29.1}, "r²SCAN-D4 against ωB97M-V": {"on_each_member's_sign": {"agree": 3, "disagree": 0}, "on_each_pair's_order": {"agree": 2, "disagree": 1}, "mean_difference": -0.0167, "mean_absolute_difference_as_percent_of_the_mean_size": 14.9, "mean_absolute_difference_in_changes_between_members_as_percent_of_their_mean_size": 40.8}, "B2GP-PLYP-D3(BJ) against ωB97M-V": {"on_each_member's_sign": {"agree": 3, "disagree": 0}, "on_each_pair's_order": {"agree": 3, "disagree": 0}, "mean_difference": -0.01, "mean_absolute_difference_as_percent_of_the_mean_size": 6.0, "mean_absolute_difference_in_changes_between_members_as_percent_of_their_mean_size": 13.4}, "CCSD(T) against ωB97M-V": {"on_each_member's_sign": {"agree": 3, "disagree": 0}, "on_each_pair's_order": {"agree": 3, "disagree": 0}, "mean_difference": 0.00333, "mean_absolute_difference_as_percent_of_the_mean_size": 4.8, "mean_absolute_difference_in_changes_between_members_as_percent_of_their_mean_size": 11.7}}}, {"quantity": "the threshold at 0 K of dissociative ionisation, in eV", "methods_and_checks": ["A threshold is the least energy that an electron has to bring for the parts at rest, with no barrier or resonance calculated, and a negative one means that the step gives out energy. Single points in PySCF, in a triple-zeta basis with diffuse functions (quadruple zeta for CCSD(T)), on ωB97X-D3(BJ) structures, with a shared spin–orbit shift and, unless the value is vertical, zero-point energy. A member may never have been made. Each ion has the lowest form that any start reached. Other isomers weren't searched for, and may lie lower. The check that follows covers only the members that are marked as within it. On 16 measured thresholds of dissociative ionisation (of halomethanes, three hydrides and three carbonyls), ωB97M-V is off by a mean of 0.25 eV (2.1%), which passes the limit of 3% that was set beforehand, as do its trends."], "members": [{"member": "e⁻ + Al(allyl) → Al⁺ + allyl + 2 e⁻", "ωB97M-V": 8.41, "PBE0-D3(BJ)": 8.71, "r²SCAN-D4": 8.72, "B2GP-PLYP-D3(BJ)": 8.51, "CCSD(T)": 8.62}, {"member": "e⁻ + Al(allyl)2 → Al(allyl)⁺ (rearranged) + allyl + 2 e⁻", "note": "Al(allyl)⁺ has 2 stretched or broken Al–C bonds (2.87, 3.54 Å). So this value isn't comparable with an intact ion's.", "ωB97M-V": 8.56, "PBE0-D3(BJ)": 8.77, "r²SCAN-D4": 8.82, "B2GP-PLYP-D3(BJ)": 8.68, "CCSD(T)": 8.84}, {"member": "e⁻ + Al(allyl)3 → Al(allyl)2⁺ (rearranged) + allyl + 2 e⁻", "note": "Al(allyl)2⁺ has 2 new Al–C contacts at a bonding distance (2.16, 2.26 Å). So this value isn't comparable with an intact ion's.", "ωB97M-V": 8.51, "PBE0-D3(BJ)": 8.4, "r²SCAN-D4": 8.26, "B2GP-PLYP-D3(BJ)": 8.56, "CCSD(T)": 8.65}], "agreement": {"margin": 0.05, "all methods": {"on_each_member's_sign": {"agree": 3, "disagree": 0}, "on_each_pair's_order": {"agree": 1, "disagree": 1, "too_close_to_tell": 1}}, "PBE0-D3(BJ) against ωB97M-V": {"on_each_member's_sign": {"agree": 3, "disagree": 0}, "on_each_pair's_order": {"agree": 1, "disagree": 1, "too_close_to_tell": 1}, "mean_difference": 0.133, "mean_absolute_difference_as_percent_of_the_mean_size": 2.4, "mean_absolute_difference_in_changes_between_members_as_percent_of_their_mean_size": 273.3}, "r²SCAN-D4 against ωB97M-V": {"on_each_member's_sign": {"agree": 3, "disagree": 0}, "on_each_pair's_order": {"agree": 1, "disagree": 1, "too_close_to_tell": 1}, "mean_difference": 0.107, "mean_absolute_difference_as_percent_of_the_mean_size": 3.2, "mean_absolute_difference_in_changes_between_members_as_percent_of_their_mean_size": 373.3}, "B2GP-PLYP-D3(BJ) against ωB97M-V": {"on_each_member's_sign": {"agree": 3, "disagree": 0}, "on_each_pair's_order": {"agree": 1, "disagree": 0, "too_close_to_tell": 2}, "mean_difference": 0.09, "mean_absolute_difference_as_percent_of_the_mean_size": 1.1, "mean_absolute_difference_in_changes_between_members_as_percent_of_their_mean_size": 46.7}, "CCSD(T) against ωB97M-V": {"on_each_member's_sign": {"agree": 3, "disagree": 0}, "on_each_pair's_order": {"agree": 1, "disagree": 0, "too_close_to_tell": 2}, "mean_difference": 0.21, "mean_absolute_difference_as_percent_of_the_mean_size": 2.5, "mean_absolute_difference_in_changes_between_members_as_percent_of_their_mean_size": 93.3}}}, {"quantity": "the threshold at 0 K of dissociative attachment, with the electron on what remains, in eV", "methods_and_checks": ["A threshold is the least energy that an electron has to bring for the parts at rest, with no barrier or resonance calculated, and a negative one means that the step gives out energy. Single points in PySCF, in a triple-zeta basis with diffuse functions (quadruple zeta for CCSD(T)), on ωB97X-D3(BJ) structures, with a shared spin–orbit shift and, unless the value is vertical, zero-point energy. A member may never have been made. Each ion has the lowest form that any start reached. Other isomers weren't searched for, and may lie lower. Thresholds of attachment aren't checked against measurements."], "members": [{"member": "e⁻ + Al(allyl) → Al⁻ + allyl", "ωB97M-V": 2.43, "PBE0-D3(BJ)": 2.12, "r²SCAN-D4": 1.97, "B2GP-PLYP-D3(BJ)": 2.33, "CCSD(T)": 2.22}, {"member": "e⁻ + Al(allyl)3 → Al(allyl)2⁻ + allyl", "ωB97M-V": 1.51, "PBE0-D3(BJ)": 1.35, "r²SCAN-D4": 1.17, "B2GP-PLYP-D3(BJ)": 1.5, "CCSD(T)": 1.43}], "agreement": {"margin": 0.05, "all methods": {"on_each_member's_sign": {"agree": 2, "disagree": 0}, "on_each_pair's_order": {"agree": 1, "disagree": 0}}, "PBE0-D3(BJ) against ωB97M-V": {"on_each_member's_sign": {"agree": 2, "disagree": 0}, "on_each_pair's_order": {"agree": 1, "disagree": 0}, "mean_difference": -0.235, "mean_absolute_difference_as_percent_of_the_mean_size": 11.9, "mean_absolute_difference_in_changes_between_members_as_percent_of_their_mean_size": 16.3}, "r²SCAN-D4 against ωB97M-V": {"on_each_member's_sign": {"agree": 2, "disagree": 0}, "on_each_pair's_order": {"agree": 1, "disagree": 0}, "mean_difference": -0.4, "mean_absolute_difference_as_percent_of_the_mean_size": 20.3, "mean_absolute_difference_in_changes_between_members_as_percent_of_their_mean_size": 13.0}, "B2GP-PLYP-D3(BJ) against ωB97M-V": {"on_each_member's_sign": {"agree": 2, "disagree": 0}, "on_each_pair's_order": {"agree": 1, "disagree": 0}, "mean_difference": -0.055, "mean_absolute_difference_as_percent_of_the_mean_size": 2.8, "mean_absolute_difference_in_changes_between_members_as_percent_of_their_mean_size": 9.8}, "CCSD(T) against ωB97M-V": {"on_each_member's_sign": {"agree": 2, "disagree": 0}, "on_each_pair's_order": {"agree": 1, "disagree": 0}, "mean_difference": -0.145, "mean_absolute_difference_as_percent_of_the_mean_size": 7.4, "mean_absolute_difference_in_changes_between_members_as_percent_of_their_mean_size": 14.1}}}]}